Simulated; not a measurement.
{"formula": "Bi4GeTe6S", "space_group": "P-3m1", "property": "infrared spectrum", "method": {"name": "r²SCAN+rVV10, from the harmonic vibrations at Γ and the Born charges, with the response to a field in r²SCAN", "program": "dft", "known_error": "In our tests of r²SCAN on 200 measured infrared and Raman lines of 41 crystals, half of the frequencies were within 1.6% and nine in ten within 7%, soft ones worst, but no intensity was compared with a measurement."}, "notes": ["By symmetry, the optical modes are 5A1g + 5Eg, seen in Raman spectra alone; and 6A2u + 6Eu, seen in infrared spectra alone.", "Only a few kinds of bond are examined in naming a mode's motion, so it may also stretch others.", "The lines are at their harmonic, transverse frequencies. Stability away from Γ wasn't calculated. Intensities are areas, averaged over directions and for a mole of the formula as it's written. A relative one has the largest as 100, and is null where symmetry forbids the line. Brackets give the direction of the field that is absorbed. Only the main shares of the kinetic energy are given.", "The remaining notes are on the crystal's structure and ground state.", "Without spin–orbit coupling, the gap in r²SCAN+rVV10 of a compound of Pb, Bi or Po can be far wider than the real one, as it is in PbTe and Bi₂Te₃.", "With spin–orbit coupling a gap in r²SCAN+rVV10 is usually too narrow, so it needn't be nearer the real one than the gap without."], "caution": "Some of these results are doubtful; see the notes after them.", "values": {"infrared_active_lines": 12, "strongest_line_cm-1": 46, "its_intensity_km_per_mol": 5649, "total_intensity_km_per_mol": 9526, "highest_polar_longitudinal_frequency_cm-1": 225, "lines": [{"frequency_cm-1": 13, "symmetry": "Eu (⊥ c)", "relative_intensity": 0, "raman_active": false, "kinetic_energy": "Bi 61%, Te 32%"}, {"frequency_cm-1": 22, "symmetry": "A2u (∥ c)", "relative_intensity": 0, "raman_active": false, "kinetic_energy": "Bi 52%, Te 42%"}, {"frequency_cm-1": 29, "symmetry": "Eg", "relative_intensity": null, "raman_active": true, "kinetic_energy": "Bi 69%, Te 31%"}, {"frequency_cm-1": 35, "symmetry": "Eg", "relative_intensity": null, "raman_active": true, "kinetic_energy": "Bi 73%, Te 27%"}, {"frequency_cm-1": 43, "symmetry": "A1g", "relative_intensity": null, "raman_active": true, "kinetic_energy": "Bi 54%, Te 46%"}, {"frequency_cm-1": 46, "symmetry": "Eu (⊥ c)", "relative_intensity": 100, "raman_active": false, "kinetic_energy": "Te 55%, Bi 27%, Ge 18%", "motion": "stretches Bi–Te"}, {"frequency_cm-1": 59, "symmetry": "A1g", "relative_intensity": null, "raman_active": true, "kinetic_energy": "Bi 55%, Te 45%"}, {"frequency_cm-1": 61, "symmetry": "Eu (⊥ c)", "relative_intensity": 5, "raman_active": false, "kinetic_energy": "Ge 54%, Te 34%"}, {"frequency_cm-1": 83, "symmetry": "Eu (⊥ c)", "relative_intensity": 21, "raman_active": false, "kinetic_energy": "Te 51%, Bi 33%", "motion": "stretches Bi–Te"}, {"frequency_cm-1": 87, "symmetry": "A2u (∥ c)", "relative_intensity": 1, "raman_active": false, "kinetic_energy": "Te 72%", "motion": "stretches Bi–Te"}, {"frequency_cm-1": 98, "symmetry": "Eg", "relative_intensity": null, "raman_active": true, "kinetic_energy": "Te 78%, Bi 22%", "motion": "stretches Bi–Te"}, {"frequency_cm-1": 106, "symmetry": "Eg", "relative_intensity": null, "raman_active": true, "kinetic_energy": "Te 90%", "motion": "stretches Bi–Te"}, {"frequency_cm-1": 111, "symmetry": "Eg", "relative_intensity": null, "raman_active": true, "kinetic_energy": "Te 74%, Bi 26%", "motion": "stretches Bi–Te"}, {"frequency_cm-1": 113, "symmetry": "Eu (⊥ c)", "relative_intensity": 0, "raman_active": false, "kinetic_energy": "Te 66%, Bi 17%, Ge 16%", "motion": "stretches Bi–Te"}, {"frequency_cm-1": 119, "symmetry": "A1g", "relative_intensity": null, "raman_active": true, "kinetic_energy": "Te 100%", "motion": "stretches Bi–Te"}, {"frequency_cm-1": 139, "symmetry": "A2u (∥ c)", "relative_intensity": 9, "raman_active": false, "kinetic_energy": "Te 47%, Bi 27%, Ge 25%", "motion": "stretches Bi–Te"}, {"frequency_cm-1": 147, "symmetry": "A2u (∥ c)", "relative_intensity": 0, "raman_active": false, "kinetic_energy": "Te 63%, Bi 33%", "motion": "stretches Bi–Te"}, {"frequency_cm-1": 152, "symmetry": "A1g", "relative_intensity": null, "raman_active": true, "kinetic_energy": "Te 55%, Bi 45%", "motion": "stretches Bi–Te"}, {"frequency_cm-1": 156, "symmetry": "A1g", "relative_intensity": null, "raman_active": true, "kinetic_energy": "Te 54%, Bi 46%", "motion": "stretches Bi–Te"}, {"frequency_cm-1": 156, "symmetry": "A2u (∥ c)", "relative_intensity": 0, "raman_active": false, "kinetic_energy": "Ge 52%, Te 30%, Bi 17%"}, {"frequency_cm-1": 163, "symmetry": "Eu (⊥ c)", "relative_intensity": 21, "raman_active": false, "kinetic_energy": "S 82%, Te 17%"}, {"frequency_cm-1": 214, "symmetry": "A2u (∥ c)", "relative_intensity": 10, "raman_active": false, "kinetic_energy": "S 92%"}]}, "structure": {"cell": {"a": 4.302, "c": 24.113}, "sites": [["Bi", "2d", "1/3", "2/3", 0.1562], ["Bi", "2d", "1/3", "2/3", 0.4291], ["Ge", "1a", 0, 0, 0], ["Te", "2c", 0, 0, 0.229], ["Te", "2d", "1/3", "2/3", 0.6437], ["Te", "2d", "1/3", "2/3", 0.9312], ["S", "1b", 0, 0, 0.5]], "relaxed_in": "r²SCAN+rVV10", "starting_structure": "a calculated one, made by putting other elements into a structure from the Materials Project or the Crystallography Open Database and relaxing it with the learned potential PET-OMat"}, "ground_state": {"method": "r²SCAN+rVV10", "program": "dft", "energy_above_hull_meV_per_atom": 18, "magnetic_order": "none"}, "notes_on_the_results": {"notes": ["The Born charges, as means over directions and each element's atoms, are 5.76 for Bi, 6.06 for Ge, −3.87 for Te and −5.89 for S. A line's dipole needn't follow from the mean Born charges, since their principal values run from 3.13 to 7.59 for Bi, from 2.90 to 7.64 for Ge and from −6.54 to −0.93 for Te.", "The lowest vibration at Γ, at 13 cm⁻¹, is too near zero to tell whether the crystal would distort.", "Spin–orbit coupling closes the gap in r²SCAN+rVV10, so these values, which leave it out, may be far off."]}, "run_times": {"this_property": ["r²SCAN+rVV10 finite-difference Γ-point phonons with their ground state, 2 runs (12 atoms): 2.6 min (144 k-points) and 7.9 min (450 k-points) on 16 vCPUs (Intel Xeon).", "r²SCAN DFPT permittivity and Born charges with their ground state (12 atoms, 144 k-points, 288-point k-mesh for the density and further k-points of its own for the field's response): 79 s on 16 vCPUs (AMD EPYC).", "Together these used 3.2 vCPU-hours."]}}